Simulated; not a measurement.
{"formula": "BaSF6", "space_group": "C2", "property": "band gap under pressure", "method": {"name": "r²SCAN, from cells of slightly less and more volume with the shape and atoms relaxed, at 0 K", "program": "dft", "known_error": "In our tests of r²SCAN on nine mostly stiff crystals without moments, the gap's dE/d ln V was on average 1.0 eV from the measured one and its dE/dP 7 meV per GPa, though a soft crystal's error per GPa can be many times that."}, "notes": ["The remaining notes are on the crystal's structure and ground state.", "The gap of a halide in r²SCAN is typically 25 to 35% too narrow, by our tests."], "caution": "Some of these results are doubtful; see the notes after them.", "values": {"gap_slope_with_pressure_meV_per_GPa": 1.4, "gap_slope_with_log_volume_eV": -0.04, "least_direct_gap_slope_with_log_volume_eV": -0.17, "hydrostatic_bulk_modulus_GPa": 28.5}, "structure": {"cell": {"a": 6.283, "b": 7.353, "c": 5.308, "beta": 100.02}, "sites": [["Ba", "2a", 0, 0, 0], ["S", "2b", 0, 0.5464, 0.5], ["F", "4c", 0.0593, 0.395, 0.7152], ["F", "4c", 0.1763, 0.7127, 0.8575], ["F", "4c", 0.2327, 0.0294, 0.5523]], "relaxed_in": "r²SCAN", "starting_structure": "a calculated one from the Alexandria database"}, "ground_state": {"method": "r²SCAN", "program": "dft", "energy_above_hull_meV_per_atom": 119, "band_gap_eV": 4.78, "magnetic_order": "none"}, "notes_on_the_results": {"notes": ["With 2% less and more volume (steps of 0.02 in ln V), and the shape and atoms relaxed, the pressure changes by +0.62 and −0.52 GPa, which is a bulk modulus of 28.5 GPa. Each 1% of volume changes a by 0.08%, b by 0.26% and c by 0.68%, and the angles too.", "The r²SCAN gap changes by +1 meV when squeezed and by −1 meV when stretched, so dE/d ln V is −0.04 eV and dE/dP is 1.4 meV per GPa.", "The least direct gap changes by +3 meV when squeezed and by −4 meV when stretched, so its dE/d ln V is −0.17 eV and its dE/dP is 5.9 meV per GPa.", "In this method a strain lowers the structure's energy, so it is mechanically unstable, and these results are for it with its symmetry kept.", "A slope of under 1 eV in the volume is within the method's error, so even its sign is unsure.", "The remaining notes are on the crystal's structure and ground state.", "The crystal's relaxation moved far from the starting structure."]}, "run_times": {"this_property": ["r²SCAN relaxation in a fixed cell, 9 runs (8 atoms, 360 k-points): from 11 s (3 steps) to 20 s (6 steps) on 16 vCPUs (AMD EPYC), summing to 2.5 min.", "r²SCAN single point with band energies, 3 runs (8 atoms, bands at 76 k-points): from 14 s (75 k-points) to 15 s (81 k-points) on 4 vCPUs (AMD EPYC), summing to 44 s.", "Together these used 43 vCPU-minutes."]}}